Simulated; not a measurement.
{"fragment": "PH", "formula": "PH", "face": "Ir(111)", "about": "Part of a network of reactions for the thermal atomic layer deposition of Ir on itself. The slab was cut from the crystal at rev-vdW-DF2's lattice (a = 3.859 Å), and is 11.1 Å thick, with its lowest 67% of atoms held. In rev-vdW-DF2's tests of this slab with Cl, CO and an adatom, a finer k-mesh than the energies' moved an energy of adsorption by up to 0.02 eV (1.0%), a wider cell (where the site was the same) by 0.05 eV (2.3%), and more held layers by 0.06 eV (2.9%), where the percentages are of those energies' mean size.", "method": "Plane-wave PAW DFT. rev-vdW-DF2 made the structures and vibrations, from starts that learned potentials proposed, and r²SCAN+rVV10, optB88-vdW and RPBE are single points on those structures. optB88-vdW is close kin to rev-vdW-DF2, so their agreement shows little, and RPBE has no dispersion, so it binds large fragments too weakly. A star marks what is adsorbed. Each fragment is alone in its cell on a clean face, where a film that grows is crowded and rough. Energies are electronic, with no zero-point energy unless they say so. The slab is Ir96, with its lowest 64 atoms held, in a cell of 1.03 nm² by 27.5 Å, with a dipole correction. Its k-mesh is 2×2 shifted for structures and 3×3 shifted for energies, which are extrapolated from a Gaussian smearing of 0.2 eV. Each energy had a search for lower electronic states. rev-vdW-DF2's also tested for a magnet, and the other methods have spin only where it found one. Free molecules and solids were relaxed in rev-vdW-DF2 too, in cells and meshes of their own, and each method has one cutoff for them and the slab. Atoms count as bonded within 1.22 times the sum of their covalent radii plus 0.1 Å, and hollows of different stacking aren't told apart. Wavenumbers are with the slab held still, so by the reduced mass the stretch of a bond to one of its atoms is too low, by up to about half where that atom is much the lighter.", "search": "The learned potential PET-MAD relaxed 32 starts, which were made by docking it at random sites. It then tried 16 changes to the lowest. Another learned potential relaxed 48 more starts. DFT relaxed 2 of the proposed structures.", "known_errors": ["Against 9 binding energies of H, O and small molecules on Ru, Rh and Ir, derived from measurements, the mean absolute error was 0.33 eV (29% of the mean size) in rev-vdW-DF2, 0.49 (43%) in r²SCAN+rVV10, 0.33 (29%) in optB88-vdW and 0.29 (25%) in RPBE. In rev-vdW-DF2, all of them were too strong. RPBE's error is mostly that of NH₃ and two alkanes, which it binds too weakly or not at all. In rev-vdW-DF2, 7 differences between them of over 0.2 eV (0.61 on average) were 25% off, and 100% had the right sign. So rev-vdW-DF2 missed our pass mark (0.2 eV and 25%, with differences under 50% off and 85% right in sign). Trends between faces are barely tested. No measured case had a halogen, a precursor or a large ligand, or was on Mo or a compound.", "A random 75 early fragments were searched again, about three times as hard and from another seed. In rev-vdW-DF2 that found a state over 0.1 eV lower (3% of a mean formation energy) in 6 of them, by at most 0.8 eV. The larger ones among them had had about 50 to 65 starts on PET-MAD, where later ones have 112."], "first_starts_that_became_something_else_on_PET-MAD": {"H* + P*": 18}, "formation_energy_eV": {"reaction": "PH3(g) → PH* + H2(g)", "rev-vdW-DF2": -2.3, "r²SCAN+rVV10": -2.62, "optB88-vdW": -2.16, "RPBE": -1.76, "range": "0.86 eV, 39% of their mean size (0.46 eV without RPBE)", "signs": "agree"}, "in_rev-vdW-DF2": {"bonded": "P to 3 Ir", "bonds_to_the_slab_Å": {"P1–Ir(s)": [2.26, 2.26, 2.26]}, "own_bonds_Å": {"P1–H2": 1.43}, "bader_charge_e": 0.25, "bader_charges_e": {"P1": 0.63, "H2": -0.38}, "work_function_eV": {"clean": 5.75, "with_it": 5.29}, "d_band_centre_of_the_bonded_atoms_when_clean_eV": -2.13, "largest_move_of_a_slab_atom_Å": 0.14, "wavenumbers_cm-1": "270 274 397 492 494 2263", "poses_and_their_eV_above_it_on_the_structures_mesh": [["P to 3 Ir", 0.0], ["P to 3 Ir", 0.05]], "structure_Å": "P1 0.00 0.00 1.62; H2 0.00 0.00 3.05; Ir(s) -1.45 -0.82 0.09; Ir(s) 1.44 -0.83 0.09; Ir(s) -0.01 1.67 0.09"}, "run_times": ["a search for a fragment's poses with the learned potential PET-MAD (98 atoms): 116 s on 16 vCPUs (AMD EPYC).", "relaxations with a learned potential, and not DFT (98 atoms): 6 s on one shared H100.", "rev-vdW-DF2 relaxation of a slab, 3 runs (96 to 98 atoms): 58 to 126 s each on 16 vCPUs (AMD EPYC).", "rev-vdW-DF2 single point on a slab, with a search for lower electronic states, 3 runs (96 to 98 atoms): 30 to 719 s each on 16 vCPUs (AMD EPYC).", "r²SCAN+rVV10 single point on a slab, with a search for lower electronic states, 2 runs (96 to 98 atoms): 206 to 371 s each on 16 vCPUs (AMD EPYC).", "optB88-vdW single point on a slab, with a search for lower electronic states, 2 runs (96 to 98 atoms): 52 to 107 s each on 16 vCPUs (AMD EPYC).", "RPBE single point on a slab, with a search for lower electronic states, 2 runs (96 to 98 atoms): 39 to 79 s each on 16 vCPUs (AMD EPYC).", "rev-vdW-DF2 force constants of an adsorbate by finite differences in the DFT code (98 atoms): 722 s on 16 vCPUs (Intel Xeon)."]}